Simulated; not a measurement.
{"formula": "SnS", "space_group": "Pnma", "property": "orbital make-up of the electronic states", "method": {"name": "r²SCAN+rVV10, with Löwdin's projections of the states", "program": "our DFT code", "known_error": "In our tests on 61 crystals, our DFT code and VASP agreed within 0.05 eV on a centre and 1 point on a share nine times in ten, but another choice of orbitals often changes a share by 10 to 60% of itself, and typically moves a centre by 0.1 eV, or by 0.3 for an early metal's d and 0.7 for a metal's p."}, "notes": ["Our DFT code projects the states on free atoms' orbitals, made orthogonal by Löwdin's method, and our own script averages over energy, so counts and shares are approximate.", "A shell's centre is the mean energy of the middle 80% of its filled states, over all its element's atoms, and its marks are the means around their 10% and 90% points. Its count includes its share of the bonds, so a formally empty shell has one too.", "Energies are from the valence-band top, and states are counted down to −17 eV. A shell may have gaps between its marks, so its centre is a mean and needn't be a level. Weight in a distant band can pull a mark far out, and the centre too.", "The shares of the highest filled and the lowest empty state are means over any states that are degenerate with them. Those within 0.3 eV can differ, since a flatter band nearby can outweigh that state.", "The rest of the states lies in shells that aren't named, such as most elements' outer s, or in no orbital, as between the atoms.", "These states are calculated without spin–orbit coupling, which would split Sn 5p."], "caution": "The crystal's structure or ground state is in some doubt; see the notes after the results.", "structure": {"cell": {"a": 11.177, "b": 3.956, "c": 4.444}, "sites": [["Sn", "4c", 0.1186, 0.25, 0.1289], ["S", "4c", 0.3501, 0.25, 0.0154]], "relaxed_in": "r²SCAN+rVV10", "starting_structure": "a measured one from the Crystallography Open Database"}, "values": {"filled_shells": {"Sn 5s": {"electrons_per_atom": 1.8, "centre_eV": -5.75, "lower_mark_eV": -9.8, "upper_mark_eV": -0.9}, "Sn 5p": {"electrons_per_atom": 1.8, "centre_eV": null, "lower_mark_eV": null, "upper_mark_eV": -1.3}, "S 3p": {"electrons_per_atom": 4.6, "centre_eV": -3.26, "lower_mark_eV": -6.6, "upper_mark_eV": -1.1}}, "shares_within_0.3_eV_of_the_valence_band_top_percent": {"S 3p": 46, "Sn 5s": 40, "Sn 5p": 11, "the rest": 3}, "shares_within_0.3_eV_of_the_conduction_band_bottom_percent": {"Sn 5p": 62, "S 3p": 14, "Sn 5s": 6, "the rest": 18}, "shares_of_the_highest_filled_state_percent": {"S 3p": 45, "Sn 5s": 44, "Sn 5p": 7, "the rest": 4}, "shares_of_the_lowest_empty_state_percent": {"Sn 5p": 66, "S 3p": 11, "Sn 5s": 3, "the rest": 20}}, "ground_state": {"method": "r²SCAN+rVV10", "program": "our DFT code", "energy_above_hull_meV_per_atom": 0, "magnetic_order": "none"}, "notes_on_the_results": {"notes": ["Part of Sn 5p lies far down, among the s bands, which pull its lower mark down to −12.9 eV, and can pull its centre too, which comes out at −4.46 eV, so neither is given as a value.", "The remaining notes are on the crystal's structure and ground state.", "At its size, the gap in r²SCAN+rVV10 is typically 20 to 40% too narrow, by our tests, and can be under half the real one."]}, "run_times": {"this_property": ["Our DFT code, r²SCAN+rVV10 single point with density of states (8 atoms, 126 k-points, 910-point k-mesh for the density of states): 8 s on 16 vCPUs (AMD EPYC)."]}}